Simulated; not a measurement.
{"formula": "Pb3Ga3SbSi2O14", "space_group": "P321", "property": "phonon spectrum", "method": {"name": "harmonic phonons by finite displacements in r²SCAN", "program": "Our DFT code for the forces and phonopy 4.13 for the interpolation, with our own scripts for the force constants and sums", "known_error": "In our tests of r²SCAN, 11 of 136 crystals with a measured structure had an imaginary mode, and in 7 crystals whose lowest mode was at 20i to 73i cm⁻¹, VASP's lay within 9 cm⁻¹ of it."}, "notes": ["The force constants are from frozen waves at 6 distinct wavevectors, on a superlattice that is at least 16 Å across.", "The LO–TO splitting is from Born charges and ε∞ found by perturbation theory in our DFT code with r²SCAN.", "The optical frequencies at Γ are without the shift of the longitudinal modes.", "The zone's boundary is listed only where a wave doubles the cell.", "The dispersion's lines are in the reciprocal axes of the conventional cell, and run from Γ up to the wave that doubles the primitive cell. A point with * is interpolated, which is least sure for the lowest branches, and can make a real mode imaginary. At ζ = 0 the longitudinal modes have their shift for that direction.", "A negative frequency is an imaginary one.", "The vibrations are calculated without spin–orbit coupling, which can shift them with such heavy atoms.", "The remaining notes are on the crystal's structure and ground state.", "The gap in r²SCAN is typically 20 to 30% too narrow, by our tests.", "With spin–orbit coupling a gap in r²SCAN is usually too narrow, so it needn't be nearer the real one than the gap without."], "caution": "Some of these results are doubtful; see the notes after them.", "values": {"has_imaginary_modes": true, "most_imaginary_frequency_cm-1": -32, "most_imaginary_at": "M", "highest_frequency_cm-1": 1013, "optical_frequencies_at_gamma_cm-1": [-13, -13, 42, 62, 62, 72, 86, 92, 92, 94, 114, 114, 135, 135, 145, 153, 153, 170, 170, 171, 197, 219, 221, 226, 226, 237, 253, 253, 259, 259, 300, 300, 311, 311, 322, 323, 425, 425, 435, 435, 480, 480, 507, 507, 511, 527, 527, 536, 564, 573, 573, 577, 657, 657, 672, 718, 718, 749, 882, 882, 894, 898, 928, 928, 959, 980], "highest_longitudinal_frequency_at_gamma_cm-1": 1006, "frequencies_at_zone_boundary_cm-1": {"M": [-32, 33, 47, 49, 50, 55, 59, 63, 73, 79, 87, 89, 94, 101, 126, 146, 148, 151, 158, 160, 161, 183, 194, 194, 201, 211, 215, 227, 241, 249, 262, 273, 290, 291, 301, 306, 306, 318, 337, 426, 437, 438, 458, 473, 478, 512, 519, 524, 527, 532, 553, 560, 566, 572, 578, 661, 672, 679, 720, 720, 748, 881, 895, 897, 906, 924, 950, 968, 973], "A": [-28, -28, 51, 60, 60, 67, 69, 69, 84, 84, 88, 88, 114, 114, 126, 126, 146, 150, 150, 170, 170, 171, 184, 201, 201, 201, 217, 217, 217, 222, 252, 264, 264, 271, 304, 304, 334, 334, 358, 430, 430, 441, 441, 485, 485, 514, 514, 518, 521, 529, 529, 542, 542, 563, 608, 660, 660, 706, 714, 714, 772, 881, 881, 900, 900, 926, 926, 975, 1013], "L": [-21, 20, 51, 55, 61, 64, 69, 74, 78, 87, 98, 104, 108, 113, 128, 134, 148, 155, 163, 166, 166, 173, 181, 184, 185, 203, 208, 214, 232, 237, 242, 250, 277, 288, 289, 301, 334, 337, 351, 435, 437, 443, 446, 473, 480, 511, 518, 519, 521, 527, 528, 533, 546, 580, 598, 661, 666, 687, 716, 720, 769, 881, 892, 897, 905, 917, 933, 982, 992]}, "dispersion_cm-1": {"(ζ, 0, 0)": {"ζ = 0": [-13, 0, 0, 0, 41, 42, 62, 63, 72, 86, 92, 94, 108, 115, 119, 135, 136, 145, 153, 166, 170, 171, 187, 197, 219, 221, 226, 230, 237, 253, 253, 259, 279, 300, 304, 311, 321, 322, 323, 425, 434, 435, 456, 480, 480, 507, 511, 518, 527, 536, 542, 564, 573, 577, 581, 657, 673, 684, 718, 721, 749, 882, 894, 897, 905, 928, 949, 959, 980], "ζ = 1/4*": [-28, 27, 30, 38, 42, 52, 61, 62, 77, 81, 89, 91, 102, 109, 120, 132, 137, 148, 158, 160, 176, 178, 185, 203, 210, 214, 223, 226, 236, 250, 260, 268, 283, 300, 303, 306, 310, 320, 333, 426, 435, 437, 457, 477, 479, 512, 513, 521, 527, 533, 547, 564, 571, 573, 580, 659, 672, 682, 718, 720, 748, 881, 895, 897, 906, 926, 950, 962, 978], "ζ = 11/24*": [-32, 33, 47, 47, 51, 56, 59, 63, 73, 80, 87, 88, 94, 101, 126, 144, 149, 150, 158, 159, 164, 183, 192, 196, 202, 211, 215, 227, 241, 249, 262, 273, 289, 292, 301, 305, 307, 318, 337, 426, 437, 438, 458, 473, 478, 512, 519, 524, 527, 532, 553, 560, 566, 572, 578, 661, 672, 679, 719, 720, 748, 881, 895, 897, 906, 924, 950, 968, 974], "ζ = 1/2": [-32, 33, 47, 49, 50, 55, 59, 63, 73, 79, 87, 89, 94, 101, 126, 146, 148, 151, 158, 160, 161, 183, 194, 194, 201, 211, 215, 227, 241, 249, 262, 273, 290, 291, 301, 306, 306, 318, 337, 426, 437, 438, 458, 473, 478, 512, 519, 524, 527, 532, 553, 560, 566, 572, 578, 661, 672, 679, 720, 720, 748, 881, 895, 897, 906, 924, 950, 968, 973]}, "(ζ, ζ, 0)": {"ζ = 0": [-13, 0, 0, 0, 41, 42, 62, 63, 72, 86, 92, 94, 108, 115, 119, 135, 136, 145, 153, 166, 170, 171, 187, 197, 219, 221, 226, 230, 237, 253, 253, 259, 279, 300, 304, 311, 321, 322, 323, 425, 434, 435, 456, 480, 480, 507, 511, 518, 527, 536, 542, 564, 573, 577, 581, 657, 673, 684, 718, 721, 749, 882, 894, 897, 905, 928, 949, 959, 980], "ζ = 1/3*": [-22, 21, 21, 52, 55, 55, 71, 71, 71, 85, 85, 91, 95, 116, 116, 143, 143, 150, 151, 164, 173, 173, 187, 187, 208, 208, 224, 239, 239, 257, 257, 261, 287, 298, 298, 306, 306, 317, 338, 432, 434, 434, 459, 474, 474, 512, 524, 524, 529, 531, 554, 562, 562, 575, 575, 669, 669, 672, 720, 720, 748, 881, 896, 896, 915, 915, 952, 971, 971], "ζ = 1/2": [-32, 33, 47, 49, 50, 55, 59, 63, 73, 79, 87, 89, 94, 101, 126, 146, 148, 151, 158, 160, 161, 183, 194, 194, 201, 211, 215, 227, 241, 249, 262, 273, 290, 291, 301, 306, 306, 318, 337, 426, 437, 438, 458, 473, 478, 512, 519, 524, 527, 532, 553, 560, 566, 572, 578, 661, 672, 679, 720, 720, 748, 881, 895, 897, 906, 924, 950, 968, 973]}, "(0, 0, ζ)": {"ζ = 0": [-13, -13, 0, 0, 0, 53, 62, 62, 72, 92, 92, 94, 100, 115, 115, 135, 135, 145, 153, 153, 170, 170, 171, 197, 221, 226, 226, 229, 253, 253, 259, 259, 268, 300, 300, 311, 311, 323, 329, 425, 425, 435, 435, 480, 480, 507, 507, 519, 527, 527, 536, 573, 573, 577, 602, 657, 657, 718, 718, 720, 749, 882, 882, 897, 898, 928, 928, 980, 1006], "ζ = 1/4": [-29, 13, 46, 46, 50, 56, 65, 72, 76, 89, 89, 94, 108, 112, 126, 126, 134, 146, 154, 157, 159, 185, 185, 193, 196, 209, 211, 231, 234, 235, 263, 269, 275, 287, 289, 316, 320, 325, 350, 423, 431, 434, 442, 475, 494, 500, 514, 517, 527, 528, 529, 559, 561, 569, 606, 656, 660, 711, 713, 719, 762, 879, 883, 898, 899, 925, 928, 977, 1010], "ζ = 3/8*": [-32, -14, 48, 57, 61, 61, 69, 72, 81, 86, 87, 93, 110, 116, 119, 135, 136, 145, 157, 159, 163, 183, 191, 192, 202, 203, 203, 219, 226, 229, 260, 264, 270, 274, 292, 312, 330, 333, 356, 426, 433, 437, 443, 477, 493, 504, 517, 519, 524, 524, 531, 548, 549, 564, 607, 658, 661, 707, 713, 717, 769, 880, 882, 899, 900, 925, 927, 976, 1012], "ζ = 1/2": [-28, -28, 51, 60, 60, 67, 69, 69, 84, 84, 88, 88, 114, 114, 126, 126, 146, 150, 150, 170, 170, 171, 184, 201, 201, 201, 217, 217, 217, 222, 252, 264, 264, 271, 304, 304, 334, 334, 358, 430, 430, 441, 441, 485, 485, 514, 514, 518, 521, 529, 529, 542, 542, 563, 608, 660, 660, 706, 714, 714, 772, 881, 881, 900, 900, 926, 926, 975, 1013]}}, "density_of_states": {"bin_width_cm-1": 100, "percent_of_modes": [16, 18, 15, 6, 9, 14, 5, 4, 4, 7, 0], "percent_imaginary": 1.6}, "mean_frequency_cm-1": null, "zero_point_energy_meV_per_atom": null, "vibrational_entropy_J_per_K_mol_atoms": null, "isochoric_heat_capacity_J_per_K_mol_atoms": null}, "structure": {"cell": {"a": 8.362, "c": 5.095}, "sites": [["Pb", "3e", 0.4248, 0, 0], ["Ga", "3f", 0.7469, 0, 0.5], ["Sb", "1a", 0, 0, 0], ["Si", "2d", "1/3", "2/3", 0.4724], ["O", "2d", "1/3", "2/3", 0.7867], ["O", "6g", 0.0938, 0.2198, 0.7706], ["O", "6g", 0.173, 0.7013, 0.3426]], "relaxed_in": "r²SCAN", "starting_structure": "a calculated one from the Materials Cloud three-dimensional crystals database, as copied in the data set Massive Atomic Diversity"}, "ground_state": {"method": "r²SCAN", "program": "our DFT code", "energy_above_hull_meV_per_atom": 0, "magnetic_order": "none"}, "notes_on_the_results": {"notes": ["There are imaginary modes at 6 of the 6 wavevectors that were calculated. The lowest calculated mode is 32i cm⁻¹ at M. It has 75% of its kinetic energy on Pb and 20% on O, and moves the atoms mostly perpendicular to c. O moves furthest. So the crystal would distort at 0 K, unless zero-point motion prevents it. Heat can make such a structure stable, which harmonic phonons can't show.", "The sums over the modes don't count as values, since they need every mode to be real. With every imaginary mode, which is 1.6% of all, taken as a real one of the same size, the sums over the zone give a mean frequency of 381 cm⁻¹, a zero-point energy of 70.8 meV per atom, and at 298 K an entropy of 22.9 and a heat capacity of 18.3 J/(K·mol of atoms). The lowest gap in the spectrum runs from 358 to 423 cm⁻¹."]}, "run_times": {"this_property": ["Our DFT code, r²SCAN single point (23 atoms, 96 k-points): 43 s on 4 vCPUs (Intel Xeon).", "Our DFT code, r²SCAN single point, 156 runs: from 9 s (23 atoms, 96 k-points) to 2.8 min (92 atoms, 24 k-points) on 16 vCPUs, summing to 2.5 h.", "Our DFT code, r²SCAN DFPT permittivity and Born charges with their ground state (23 atoms, 36 k-points, further k-points of its own for the field's response): 15 s on 16 vCPUs (AMD EPYC).", "phonopy, phonon spectrum and thermal properties from given force constants (23 atoms): 8 s on 4 vCPUs (AMD EPYC).", "phonopy, phonon density of states from given force constants (23 atoms): 4 s on 4 vCPUs (AMD EPYC).", "phonopy, phonon dispersion from given force constants (23 atoms): 2 s on 4 vCPUs (AMD EPYC).", "Together these used 40 vCPU-hours."]}}